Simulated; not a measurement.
{"title": "the first reaction of F• near the Si–O back bond of (*O)₃SiF, on amorphous SiO₂ with 4.1 F per nm², at site 1", "sort": "an etchant's first reaction at a bond", "process": "chemical etching, by neutral molecules or atoms in a vacuum, with no ions, light or solvent", "equation": "the surface + F(g) → F (on the site's own Si74), with the surface's Si74–O78 (the named bond) parted", "notation": "A star marks an atom that is bound to the rest of the solid, a dot a dangling bond, and (g) one molecule or atom in the gas.", "surface": "amorphous SiO₂ with 4.1 F per nm². The values are those of this slab's site 1 alone, and a glass's other sites can differ widely, even with the same formula.", "molecules": ["F, fluorine atom"], "method": {"slab": "The slab was cut from a glass that the learned potential PET-MAD-S 1.6 quenched from the melt, and that r²SCAN+rVV10 relaxed to zero stress. Its lower part is held, and the cut bonds there are capped with H or OH. That potential chose which silanols to condense, and annealed the top, and r²SCAN+rVV10 then chose among several forms. F took the place of every silanol's OH, and one Si bears two. For this record DFT relaxed all but the 34 held atoms of the slab's 95 (Si₂₉H₆O₅₄F₆), in a periodic cell of 12.05 by 12.04 Å at 91° (1.45 nm²) that is 25 Å high.", "dft": "Plane-wave PAW DFT, with a cutoff of 570 eV (around which the plane waves fade out), the Γ point alone, Gaussian smearing of 0.01 eV and a dipole correction. Each gas is one molecule in a box, at the same cutoff. Structures were converged on r²SCAN+rVV10's own forces, to 0.03 eV/Å unless a doubt says otherwise, by our optimiser, in which a learned potential only chooses the next point. Each energy is then a single point with a search for lower electronic states, magnetic ones included. The values in HSE06-D3(BJ), rev-vdW-DF2, RPBE and ωB97M-V are such single points on r²SCAN+rVV10's structures, and not those methods' own minima or saddles. RPBE has no dispersion term, so can put a state that dispersion binds, as it does a large adsorbed molecule, far too high.", "search": "Paths were searched with the potential PET-MAD (PET-MAD-S 1.6, learned from r²SCAN without spin), with D3(BJ) added. From 4 choices of reacting atoms it relaxed 80 poses with the bonds half made, tried to climb from 14 of them to saddles, and drove the bonds from 10 other starts, and found 8 paths, repeats included. The choices were of these sorts: at the reacting atom; at its neighbour. 2 of the lowest paths were then tried in DFT. The record gives one that runs downhill from the gas if there is one, and otherwise the lowest, preferring those without side reactions. Each saddle has a negative curvature in DFT, and was followed down on both sides. A lower path, or another reaction altogether, may exist. Any barrier between the gas and the path's start wasn't searched for in DFT. Beside those counts, a second search from 29 new starts, with another learned potential, offered DFT one further path. The path that is given came from it. Paths that begin after some other reaction were refused. That was so for 2 of the first search's tries, so another reaction may come first.", "clusters": "A value “on a cluster” is the slab's in ωB97M-V, plus the named method's less ωB97M-V's on H5F2O3Si2, which is cut from each structure around the reacting atoms, with H on its 5 cut bonds. A gas is its own cluster. Those runs are the DFT code's, all-electron and scalar-relativistic, with the functionals in x2c-TZVPPall with added diffuse functions, and with no counterpoise correction. CCSD(T) is on restricted Hartree–Fock orbitals, with a frozen core and frozen natural orbitals, in x2c-TZVPPall, and MP2 adds the step to x2c-QZVPPall with diffuse functions, without extrapolating. Whatever the cluster leaves out, such as most of a molecule's binding by dispersion, stays the hybrid's. As a test of the cut, the change from r²SCAN+rVV10 to ωB97M-V in the barrier differs by 0.06 eV between cluster and slab, or 25% of that value.", "zero_point_terms": "They are harmonic, from the vibrations of 6 atoms at and around the reacting bonds, with all the others held.", "warnings": "The optimiser's points go through the program's interface for dynamics, which can warn of a trajectory's energy whenever the search jumps to an unrelated structure. A real change of electronic state at a given structure shows against its single point, and is then listed as a doubt."}, "known_errors": ["For five abstractions of H from silanes and germane by H or Br atoms in the gas, whose measured activation energies are 0.03 to 0.22 eV, r²SCAN+rVV10 and HSE06-D3(BJ) gave no barrier, and CCSD(T) on r²SCAN+rVV10's paths was 67% too low, so all missed our mark. The highest step of one atom's removal didn't predict the measured activation energies of eight whole etches of Si and SiO₂, and missed our mark. Three of those, all by halogens or their atoms, had a stage for which no path to a stable product was found, and the other five were off by 0.8 eV on average (about 80%).", "In a random 44 steps with a whole barrier, a harder search from another seed moved that by a mean 0.04 eV (3%), and lowered no highest saddle by over 0.05 eV, but in two it found only a barrier 0.3 or 0.5 eV (5 or 48%) higher. Of eight with a partial or stray path, it lowered one by 1.05 eV (75% of those barriers' mean). Of 11 with no barrier, it gave a saddle in one. ", "Energies are electronic ones, extrapolated to no smearing, with no zero-point, thermal or entropy terms and no spin–orbit coupling. They hold for this slab and coverage, and the slab's size wasn't varied for this case.", "Only this bond was searched, so the etchant may react more easily at another. "], "doubts": ["Semilocal DFT spreads an unpaired electron too widely, which usually lowers a radical's barriers, and can remove them.", "Some of these results are doubtful; see the notes after them."], "reacting_bonds": {"mechanism_searched": "A search for the cleavage of just this bond found no path from the whole etchant and surface. So this one asked only for the radical's binding to either of its atoms, and the equation tells what followed. A further try then did find a path for that cleavage, which has a record of its own.", "how_the_search_began": "at the reacting atom", "bonds_to_form": ["Si74–F96"]}, "outcome": "One saddle was found on the path.", "values": [{"quantity": "barrier", "definition": "The energy of the saddle less that of the adsorbed complex. The path itself starts 0.13 eV above the latter, and no barrier between those two was calculated.", "eV": {"r²SCAN+rVV10": 0.23, "CCSD(T) on a cluster": null, "HSE06-D3(BJ)": 0.3, "rev-vdW-DF2": 0.19, "RPBE": 0.16, "ωB97M-V": 0.33}, "agreement": "The slab's 4 methods with dispersion span 0.14 eV, or 61% of r²SCAN+rVV10's value.", "zero_point_term_to_add_eV": {"r²SCAN+rVV10": 0.0}}, {"quantity": "saddle's energy from the gas", "definition": "The energy of the saddle less that of the reactants apart. It's negative where the saddle lies below the gas's level.", "eV": {"r²SCAN+rVV10": -0.24, "CCSD(T) on a cluster": null, "HSE06-D3(BJ)": 0.11, "rev-vdW-DF2": -0.48, "RPBE": -0.11, "ωB97M-V": 0.15}, "agreement": "The slab's 4 methods with dispersion disagree on the sign, and span 0.63 eV, or 262% of r²SCAN+rVV10's value. RPBE, without dispersion, has the same sign as r²SCAN+rVV10.", "zero_point_term_to_add_eV": {"r²SCAN+rVV10": 0.01}}, {"quantity": "reverse barrier", "definition": "The energy of the saddle less that of the path's end.", "eV": {"r²SCAN+rVV10": 1.48, "CCSD(T) on a cluster": null, "HSE06-D3(BJ)": 1.76, "rev-vdW-DF2": 1.37, "RPBE": 1.76, "ωB97M-V": 1.73}, "agreement": "The slab's 4 methods with dispersion span 0.39 eV, or 26% of r²SCAN+rVV10's value.", "zero_point_term_to_add_eV": {"r²SCAN+rVV10": 0.0}}, {"quantity": "adsorption energy", "definition": "The energy of the adsorbed complex less that of the reactants apart. It's negative where the gas binds, before it reacts. Only places near the reacting sites were searched.", "eV": {"r²SCAN+rVV10": -0.47, "CCSD(T) on a cluster": -0.02, "HSE06-D3(BJ)": -0.18, "rev-vdW-DF2": -0.67, "RPBE": -0.27, "ωB97M-V": -0.18}, "agreement": "The slab's 4 methods with dispersion agree on the sign, and span 0.49 eV, or 104% of r²SCAN+rVV10's value. RPBE, without dispersion, has the same sign as r²SCAN+rVV10.", "zero_point_term_to_add_eV": {"r²SCAN+rVV10": 0.02}}, {"quantity": "reaction energy", "definition": "The energy of the path's end less that of the reactants apart. It's negative where the step releases energy. The product is the minimum in which this path ends, and may not be the lowest.", "eV": {"r²SCAN+rVV10": -1.72, "CCSD(T) on a cluster": -1.51, "HSE06-D3(BJ)": -1.65, "rev-vdW-DF2": -1.85, "RPBE": -1.87, "ωB97M-V": -1.58}, "agreement": "The slab's 4 methods with dispersion agree on the sign, and span 0.27 eV, or 16% of r²SCAN+rVV10's value. RPBE, without dispersion, has the same sign as r²SCAN+rVV10.", "zero_point_term_to_add_eV": {"r²SCAN+rVV10": 0.02}}], "rate_constants": {"about": "log₁₀ of rates in s⁻¹ over one saddle at one site, by harmonic transition-state theory. Each takes its method's energies, and r²SCAN+rVV10's quantum vibrations of the atoms that the zero-point terms cover, with those under 50 cm⁻¹ raised to that. The spread is that of the methods with dispersion. It isn't the whole error, since tunnelling, other paths, anharmonic motion and the other atoms' entropy are left out. None is given where a barrier is too low for the theory, or from a molecule that the method binds by under 3kT. They haven't been checked against measurements, and aren't rates of growth or etching.", "tables": [{"of": "From the gas over the saddle. It's for a free site and an ideal gas at 1 Torr, and holds while adsorbed molecules mostly desorb again. None is given where they would mostly fill the site.", "rates": [{"celsius": 25, "log10_per_second": {"r²SCAN+rVV10": null, "HSE06-D3(BJ)": 1.7, "rev-vdW-DF2": null, "RPBE": null, "ωB97M-V": 1.1}}, {"celsius": 250, "log10_per_second": {"r²SCAN+rVV10": null, "HSE06-D3(BJ)": 2.7, "rev-vdW-DF2": null, "RPBE": 4.8, "ωB97M-V": 2.3}}, {"celsius": 600, "log10_per_second": {"r²SCAN+rVV10": null, "HSE06-D3(BJ)": 3.2, "rev-vdW-DF2": null, "RPBE": 4.5, "ωB97M-V": 3.0}}]}, {"of": "From the adsorbed complex over the saddle. The molecule can desorb instead, so this doesn't rank gases by how readily they react.", "rates": [{"celsius": 25, "log10_per_second": {"r²SCAN+rVV10": 8.3, "HSE06-D3(BJ)": 7.2, "rev-vdW-DF2": 9.1, "RPBE": 9.5, "ωB97M-V": 6.6}, "spread_in_decades": 2.5}, {"celsius": 250, "log10_per_second": {"r²SCAN+rVV10": 10.0, "HSE06-D3(BJ)": 9.4, "rev-vdW-DF2": 10.4, "RPBE": 10.7, "ωB97M-V": 9.0}, "spread_in_decades": 1.4}, {"celsius": 600, "log10_per_second": {"r²SCAN+rVV10": 10.9, "HSE06-D3(BJ)": null, "rev-vdW-DF2": 11.1, "RPBE": 11.3, "ωB97M-V": null}}]}, {"of": "Backwards from the path's end over the saddle.", "rates": [{"celsius": 25, "log10_per_second": {"r²SCAN+rVV10": -13.1, "HSE06-D3(BJ)": -17.8, "rev-vdW-DF2": -11.2, "RPBE": -17.8, "ωB97M-V": -17.2}, "spread_in_decades": 6.6}, {"celsius": 250, "log10_per_second": {"r²SCAN+rVV10": -2.4, "HSE06-D3(BJ)": -5.0, "rev-vdW-DF2": -1.2, "RPBE": -5.0, "ωB97M-V": -4.7}, "spread_in_decades": 3.8}, {"celsius": 600, "log10_per_second": {"r²SCAN+rVV10": 3.4, "HSE06-D3(BJ)": 1.7, "rev-vdW-DF2": 4.0, "RPBE": 1.7, "ωB97M-V": 2.0}, "spread_in_decades": 2.3}]}]}, "notes": ["In the potential, 5 of the 8 paths that were found reached the product with no saddle.", "CCSD(T) on a cluster gave no energy for the saddle. Its largest single excitations are too strong for one reference to be trusted."], "states": {"about": "All of these are r²SCAN+rVV10's, unless a key names another method. An atom's number is its place in the cell, and a bonded neighbour is any atom within about 1.3 times the sum of the covalent radii, which at a saddle can be a mere contact. Energies count from the surface before the step, with any arriving gas far away. An imaginary wavenumber is from DFT's curvature along a direction that the optimiser's model gave, so its size is a lower limit. Atoms' moments are Hirshfeld's. A slab's gap and edges are those of the whole thin slab at its k-points, surface states and underside included, so they aren't the material's own. The dipole is the whole cell's, and is positive where its positive end is on top.", "in_order": [{"state": "the surface before the step", "is": "a minimum", "bonded_neighbours_Å": {"Si74": "F94 1.56, O77 1.61, O78 1.62, O63 1.63"}, "bader_charges_e": {"Si74": 3.37}, "gap_eV": {"r²SCAN+rVV10": 6.5, "HSE06-D3(BJ)": 7.66}, "band_edges_from_the_vacuum_eV": {"r²SCAN+rVV10": {"highest_filled": -8.84, "lowest_empty": -2.35}, "HSE06-D3(BJ)": {"highest_filled": -9.82, "lowest_empty": -2.16}}, "dipole_e_Å": -0.89}, {"state": "the arriving gas", "is": "an atom of F", "bonded_neighbours_Å": {"F96": "none"}, "bader_charges_e": {"F96": 0.0}, "moments_muB": {"molecule": 1.0, "F96": 1.0}}, {"state": "the adsorbed complex", "is": "a minimum off the path, the lowest that was found with the gas whole, which may lie at another site", "energy_eV": -0.47, "lengths_Å": {"F96–O63": 2.13, "F96–Si48": 2.74}, "bonded_neighbours_Å": {"Si48": "O35 1.61, O50 1.61, O44 1.63, O63 1.66", "O63": "Si48 1.66, Si74 1.67", "F96": "none"}, "bader_charges_e": {"Si48": 3.36, "O63": -1.48, "F96": -0.24}, "moments_muB": {"cell": 1.0, "F96": 0.73, "O63": 0.22}, "gap_eV": {"r²SCAN+rVV10": 1.54, "HSE06-D3(BJ)": 3.17}, "dipole_e_Å": -0.85}, {"state": "the path's start", "is": "a minimum", "energy_eV": -0.34, "lengths_Å": {"Si74–F96": 2.78}}, {"state": "the saddle", "is": "a saddle", "energy_eV": -0.24, "lengths_Å": {"Si74–F96": 2.12}, "imaginary_wavenumber_per_cm": 156, "bonded_neighbours_Å": {"Si74": "F94 1.56, F96 2.12, O77 1.61, O63 1.66, O78 1.67", "F96": "Si74 2.12"}, "bader_charges_e": {"Si74": 3.37, "F96": -0.35}, "moments_muB": {"cell": 1.0, "F96": 0.6, "O78": 0.34}, "gap_eV": {"r²SCAN+rVV10": 1.64, "HSE06-D3(BJ)": 3.16}, "dipole_e_Å": -1.0}, {"state": "the path's end", "is": "a minimum", "energy_eV": -1.72, "lengths_Å": {"Si74–F96": 1.56}, "bonded_neighbours_Å": {"Si74": "F96 1.56, F94 1.57, O77 1.60, O63 1.61", "F96": "Si74 1.56"}, "bader_charges_e": {"Si74": 3.38, "F96": -0.85}, "moments_muB": {"cell": -1.0, "O78": -0.88}, "gap_eV": {"r²SCAN+rVV10": 2.02, "HSE06-D3(BJ)": 3.74}, "dipole_e_Å": -0.93, "other_bonds_since_the_reactants": "Si74–O78 parted"}]}, "structures": {"about": "Positions in Å of the reacting groups and the atoms that hold them, with the vacuum along +z. The minima and saddles are r²SCAN+rVV10's. The slab is periodic in its plane, so two bonded atoms may be printed a cell apart.", "the path's start": "O63 7.09 2.81 13.48; Si74 7.35 1.94 14.83; O77 6.19 0.83 14.92; O78 8.76 1.09 14.82; F94 7.28 2.89 16.05; F96 8.52 0.25 16.71", "the saddle": "O63 7.07 2.81 13.47; Si74 7.27 1.98 14.89; O77 6.08 0.90 14.87; O78 8.71 1.15 14.69; F94 7.08 3.11 15.95; F96 8.05 0.93 16.56", "the path's end": "O63 6.72 3.11 13.22; Si74 5.88 2.54 14.47; O77 6.22 1.00 14.74; O78 9.36 0.51 15.47; F94 4.35 2.70 14.15; F96 6.20 3.38 15.74"}, "notes_on_the_results": {"doubts": ["This is one patch of 1.5 nm² of one glass, whose sites differ from each other and from other patches'. It has strained small rings, and hollows about 5 Å deep. Its highest filled level lies at its back.", "By the path's end, Si74–O78 parted too. The search didn't ask for that, and the energies include it."]}, "run_times": ["search for the step's paths with the learned potential PET-MAD and D3(BJ), 2 runs (96 atoms): 1,822 to 2,145 s each on 16 vCPUs (AMD EPYC, Intel Xeon).", "starts for a second search with the learned potential PET-MAD and D3(BJ), 2 runs (96 atoms): 181 to 235 s each on 8 vCPUs (AMD EPYC).", "searches for saddles and their ends with a learned potential, and not DFT, 2 runs (96 atoms): 10 to 102 s each on one shared H100.", "single points on a second search's paths with the learned potential PET-MAD and D3(BJ), 2 runs (96 atoms): 30 to 76 s each on 4 vCPUs (AMD EPYC, Intel Xeon).", "r²SCAN+rVV10 relaxation, with the learned potential PET-MAD choosing the steps, 8 runs (95 to 96 atoms): 36 to 1,650 s each on 16 vCPUs (AMD EPYC, AMD EPYC 9755, Intel Xeon 6975P-C).", "r²SCAN+rVV10 single point, with a search for lower electronic states, 14 runs (95 to 96 atoms): 107 to 288 s each on 16 vCPUs (AMD EPYC, AMD EPYC 9755, Intel Xeon, Intel Xeon 6975P-C, Intel Xeon Platinum 8488C).", "r²SCAN+rVV10 relaxation of a molecule in the DFT code, with the learned potential PET-MAD choosing the steps (1 atoms): 19 s on 8 vCPUs (AMD EPYC).", "r²SCAN+rVV10 single point of a molecule in the DFT code, with a search for lower electronic states (1 atoms): 22 s on 8 vCPUs (AMD EPYC).", "r²SCAN+rVV10 search for saddles and their ends in the DFT code, with the learned potential PET-MAD choosing the steps, 2 runs (96 atoms): 3,851 to 15,777 s each on 16 vCPUs (AMD EPYC, Intel Xeon 6975P-C).", "search for the lowest product with the learned potential PET-MAD and D3(BJ) (96 atoms): 394 s on 16 vCPUs (AMD EPYC).", "rev-vdW-DF2 single point of a molecule in the DFT code, with a search for lower electronic states (1 atoms): 17 s on 8 vCPUs (AMD EPYC).", "RPBE single point of a molecule in the DFT code, with a search for lower electronic states (1 atoms): 8 s on 8 vCPUs (AMD EPYC).", "HSE06-D3(BJ) single point of a molecule in the DFT code, with a search for lower electronic states (1 atoms): 10 s on 8 vCPUs (AMD EPYC).", "rev-vdW-DF2 single point, with a search for lower electronic states, 3 runs (95 to 96 atoms): 44 to 143 s each on 16 vCPUs (AMD EPYC 9755, Intel Xeon).", "RPBE single point, with a search for lower electronic states, 3 runs (95 to 96 atoms): 19 to 76 s each on 16 vCPUs (AMD EPYC, Intel Xeon 6975P-C).", "HSE06-D3(BJ) single point, with a search for lower electronic states, 3 runs (95 to 96 atoms): 13 to 17 s each on one H100.", "r²SCAN+rVV10 force constants by finite differences in the DFT code, 13 runs (95 to 96 atoms): 233 to 1,389 s each on 16 vCPUs (AMD EPYC, AMD EPYC 9755, Intel Xeon, Intel Xeon 6975P-C, Intel Xeon Platinum 8259CL, Intel Xeon Platinum 8488C).", "r²SCAN+rVV10 force constants by finite differences in the DFT code (1 atoms): 24 s on 8 vCPUs (AMD EPYC).", "ωB97M-V single point, with a search for lower electronic states, 2 runs (95 to 96 atoms): 23 to 49 s each on one H100.", "ωB97M-V single point of a molecule in the DFT code, with a search for lower electronic states (1 atoms): 30 s on 8 vCPUs (AMD EPYC).", "rev-vdW-DF2 single points on 3 structures in the DFT code, with a search for lower electronic states, 4 runs (96 atoms): 257 to 289 s each on 16 vCPUs (AMD EPYC 9755, Intel Xeon 6975P-C).", "RPBE single points on 3 structures in the DFT code, with a search for lower electronic states, 4 runs (96 atoms): 151 to 203 s each on 16 vCPUs (AMD EPYC 9755, Intel Xeon 6975P-C).", "HSE06-D3(BJ) single points on 3 structures in the DFT code, with a search for lower electronic states, 4 runs (96 atoms): 43 to 62 s each on one H100.", "ωB97M-V single points on 3 structures in the DFT code, with a search for lower electronic states, 4 runs (96 atoms): 87 to 98 s each on one H100.", "single points of a molecule or a capped cluster in HSE06-D3(BJ), ωB97M-V, r²SCAN+rVV10, in a triple-zeta basis, in the DFT code, 10 runs (1 to 12 atoms): 3 to 59 s each on 8 vCPUs (AMD EPYC, AMD EPYC 9755).", "CCSD(T) of a molecule or a capped cluster in a triple-zeta basis, with MP2 in a quadruple-zeta one, in the DFT code, 9 runs (11 to 12 atoms): 33 to 322 s each on 16 vCPUs (AMD EPYC 9755, Intel Xeon, Intel Xeon 6975P-C, Intel Xeon Platinum 8375C, Intel Xeon Platinum 8488C).", "CCSD(T) of a molecule or a capped cluster in a triple-zeta basis, with MP2 in a quadruple-zeta one, in the DFT code (1 atoms): 5 s on 8 vCPUs (AMD EPYC).", "search for open lines to the bond with the learned potential PET-MAD and D3(BJ) (96 atoms): 1,312 s on 16 vCPUs (AMD EPYC).", "r²SCAN+rVV10 search for a direct attack in the DFT code, with the learned potential PET-MAD choosing the steps, 6 runs (96 atoms): 1,562 to 8,042 s each on 16 vCPUs (AMD EPYC 9755, Intel Xeon 6975P-C, Intel Xeon Platinum 8375C).", "first guesses at the step's saddles with the learned potential PET-MAD and D3(BJ) (96 atoms): 401 s on 16 vCPUs (AMD EPYC).", "relaxations with a learned potential, and not DFT (96 atoms): 37 s on one shared H100.", "checks of the proposed structures with the learned potential PET-MAD and D3(BJ) (96 atoms): 25 s on 8 vCPUs (AMD EPYC).", "search for an intact product with the learned potential PET-MAD and D3(BJ) (96 atoms): 745 s on 16 vCPUs (AMD EPYC)."]}